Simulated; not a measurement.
{"case": "Fe in place of Ga at the interface of Au(001) on β-Ga₂O₃(100)", "method": "The results below are calculated by density functional theory, and not measured. Each follows the name of its functional. The learned potential PET-MAD relaxed 62 starting structures. From its lowest and displacements of the best, r²SCAN in our DFT code (PAW, 500 eV, Gaussian smearing of 0.1 eV) relaxed 11 to 0.02 eV/Å on a shifted 4×4 k-mesh, and gave the listed sites' values on 8×7. The slab has a dipole correction. Its two ends are held, at the distance that PET-MAD's relaxation or else the clean cell gave, unless r²SCAN's stress across it was over 0.3 GPa and so reset that. HSE06, also in our DFT code, ran on the whole cell at r²SCAN's structures. Its value is its difference from r²SCAN on 4×4, added to r²SCAN's. Taking that on 3×3 instead moves the energies and shifts that are given by up to 0.06 eV. Band edges are the bulk crystal's in the same functional, placed in the cell by the potential at its atoms. For the lower density, only each region's lowest site, and any undistorted rival of a distorted one, were relaxed again by r²SCAN in a wider cell, with spin where they had it and values on 3×3. The meshes leave a change of under about 0.03 eV between the densities unresolved. A site has spin only where a moment is given. Nothing has spin–orbit coupling.", "check_against_measurements": "Too few measurements were found to check this method on compounds: r²SCAN missed 5 measured shifts of the barrier, all but one by hydrogen at an unknown density, by 0.06 eV (root mean square), against 0.14 eV for guessing no change. At contacts on Si and Ge the same method failed its checks of both segregation energies and shifts. No measurement tested a segregation or partition energy at a contact on a compound, which site is lowest, the barriers themselves, or any value in HSE06 or at the lower density.", "numerical_checks": "In 24 cases at contacts, r²SCAN single points in VASP came within 0.08 eV of our DFT code's for one segregation energy each and any shift, and a finer k-mesh moved those by up to 0.04 eV. A longer search found no lower site for that energy but for a form of Se in Si that only a dense sheet can take. A slab thinner by a fifth moved four dopants' energies at one contact by up to 0.07 eV from the semiconductor's interior and 0.13 eV from the metal's.", "limits": "This is one ordered interface at 0 K, with one dopant atom in each cell. It has no steps, dislocations, vacancies, clusters or second phases, which can dominate a real sample, and nothing tests whether so much of the dopant would dissolve.", "interface": "Calculated figures here are r²SCAN's, unless another method is named. Au (fcc, space group Fm-3m, with a = 4.12 Å before straining) is laid with its (001) face on β-Ga₂O₃(100), and its [1 1 0] direction along the semiconductor's [0 1 0]. The semiconductor has r²SCAN's own lattice, and the contact is strained to fit it, by +4.2% along that direction and −0.4% across it. This orientation was picked because it fits a small cell, and needn't be the one in which a real film grows. The oxide ends in its (100)B cleavage, between layers of GaO₆ octahedra. The β-Ga₂O₃ ends in a plane of 4 O and 2 Ga. The next plane has 4 Au, and the one over it 4 Au. The two crystals' nearest atoms are 2.77 Å apart. The slab has 22 Å of the semiconductor under 14 Å of the contact. The contact's far face is held on the strained crystal's sites, and is bare. The semiconductor's far face is bare too. The learned potential PET-MAD searched over where the contact begins and how the two lie, with single atoms of Au added or removed, and r²SCAN relaxed 8 of its lowest structures. The lowest of those was taken. Short anneals with that potential then found no lower arrangement of the same atoms. The search may have missed a lower structure, and kept only abrupt ones, so any mixing or further reaction of the two crystals is left out. The structure wasn't compared with a measured one.", "definitions": "The segregation energy is that of the cell with Fe on the lowest site found at the interface, less that with it on the lowest found in one side's interior, both in place of Ga. It is negative where the dopant prefers the interface, which reaches from about 4.7 Å under the boundary to 4.4 Å over it. The boundary is the height at which β-Ga₂O₃, below, meets Au. The energies in sites count from that lowest site at the interface. Every cell is neutral and has one dopant, so in an interior too the dopants form a sheet. Its carriers can pass to the other side, 1 to 2 nm away, so that reference isn't a bulk crystal's at a set Fermi level. The shift is the doped cell's barrier for electrons less the clean cell's, from the electrostatic potential at the deep atoms of each side, so that it includes any band bending in the first 1 to 2 nm. The barrier for holes changes by as much the other way. A barrier lies between the Fermi level and a band edge of bulk β-Ga₂O₃, and is negative where the Fermi level is in that band. It wasn't tried in place of O or Au or as an interstitial, where it may lie lower.", "dopant_density_in_1e14_per_cm2": 2.83, "segregation_energy_eV": {"from the interior of β-Ga₂O₃": {"r2SCAN": -0.23, "HSE06": null}}, "electron_barrier_shift_eV": {"r2SCAN": 0.31, "HSE06": null}, "lowest_site_at_the_interface": {"relaxed_in": "r2SCAN", "place": "the first atomic layer of β-Ga₂O₃", "sort": "in place of Ga", "height_over_the_boundary_A": -1.5, "neighbours": "5 O at 1.96 to 2.04 Å", "replaces_atom": 67, "moment_muB": {"r2SCAN": 4.6}}, "barriers_eV": {"r2SCAN": {"clean": {"for electrons": 0.17, "for holes": 2.86}, "doped": {"for electrons": 0.48, "for holes": 2.55}}, "HSE06": {"clean": {"for electrons": 0.49, "for holes": 3.69}}}, "at_a_lower_density_in_r2SCAN": {"dopant_density_in_1e14_per_cm2": 0.94, "segregation_energy_eV": {"from the interior of β-Ga₂O₃": -0.27}, "electron_barrier_shift_eV": 0.18, "neighbours_at_the_interface": "5 O at 1.97 to 2.08 Å"}, "sites": [{"relaxed_in": "r2SCAN", "place": "the interior of β-Ga₂O₃", "sort": "in place of Ga", "height_over_the_boundary_A": -11.2, "neighbours": "6 O at 1.95 to 2.13 Å", "replaces_atom": 42, "moment_muB": {"r2SCAN": 4.9}, "counts_as_the_interface": false, "energy_eV": {"r2SCAN": 0.23, "HSE06": null}, "raises_the_upper_ends_levels_against_the_lowers_by_eV": {"r2SCAN": -0.45}}, {"relaxed_in": "r2SCAN", "place": "the sixth atomic layer of β-Ga₂O₃", "sort": "in place of Ga", "height_over_the_boundary_A": -7.5, "neighbours": "6 O at 1.96 to 2.13 Å", "replaces_atom": 47, "moment_muB": {"r2SCAN": 4.9}, "counts_as_the_interface": false, "energy_eV": {"r2SCAN": 0.22}, "raises_the_upper_ends_levels_against_the_lowers_by_eV": {"r2SCAN": -0.32}}, {"relaxed_in": "r2SCAN", "place": "the fourth atomic layer of β-Ga₂O₃", "sort": "in place of Ga", "height_over_the_boundary_A": -4.5, "neighbours": "4 O at 1.85 to 1.90 Å", "replaces_atom": 61, "moment_muB": {"r2SCAN": 4.9}, "counts_as_the_interface": true, "energy_eV": {"r2SCAN": 0.38, "HSE06": null}, "electron_barrier_shift_eV": {"r2SCAN": 0.2, "HSE06": -0.13}}, {"relaxed_in": "r2SCAN", "place": "the first atomic layer of β-Ga₂O₃", "sort": "in place of Ga", "height_over_the_boundary_A": -1.5, "neighbours": "5 O at 1.96 to 2.04 Å", "replaces_atom": 67, "moment_muB": {"r2SCAN": 4.6}, "counts_as_the_interface": true, "energy_eV": {"r2SCAN": 0.0, "HSE06": null}, "electron_barrier_shift_eV": {"r2SCAN": 0.31, "HSE06": null}}], "change_in_an_electrons_potential_energy": {"about": "In r²SCAN, with the dopant on that lowest site: the median over the other atoms in slices of 4 Å, against the deep atoms of β-Ga₂O₃.", "height_over_the_boundary_A": [-22, -18, -14, -10, -6, -2, 2, 6, 10, 14], "eV": [0.0, 0.0, 0.0, 0.0, 0.01, 0.06, -0.3, -0.31, -0.31, -0.31]}, "why_null": ["For HSE06's segregation energy from β-Ga₂O₃, HSE06's shift, an energy in sites and a shift in sites: a run gave no sound result."], "structures": {"about": "Cartesian positions in Å, both relaxed in r²SCAN. The doped one has the lowest site at the interface, and began from PET-MAD's relaxed structure. Atoms count from 1.", "cell": [[-6.0771, 0.0, 0.0], [-3.0385, -5.8078, 0.0], [0.0, 0.0, 51.5767]], "boundary_z": 29.75, "held_atoms": [1, 2, 3, 4, 5, 15, 21, 22, 23, 24, 25, 35, 99, 100, 103, 104, 107, 108, 111, 112], "clean": ["Ga -4.551 -5.758 7.304", "Ga -3.031 -2.862 6.695", "O -4.551 -1.605 6.446", "O -4.551 -4.112 6.426", "O -3.031 -5.745 8.366", "Ga -1.512 -2.852 9.606", "Ga -6.070 -1.423 13.321", "Ga -6.070 -0.034 10.320", "Ga -7.589 -4.256 12.531", "O -4.551 -1.232 10.441", "O -3.031 -3.035 12.441", "O -7.589 -4.463 10.524", "O -3.031 -5.638 12.351", "O -4.551 -1.383 14.358", "O -3.031 -2.885 8.588", "Ga -6.070 -4.334 15.493", "Ga -4.551 -1.515 16.293", "O -3.031 -2.723 16.366", "O -3.031 -0.115 16.470", "O -7.589 -4.374 14.460", "Ga -7.589 -5.758 7.304", "Ga -6.070 -2.861 6.695", "O -1.512 -1.605 6.446", "O -7.589 -4.112 6.426", "O -6.070 -5.745 8.366", "Ga -4.550 -2.852 9.606", "Ga -3.031 -1.423 13.321", "Ga -3.031 -0.034 10.319", "Ga -4.551 -4.256 12.531", "O -1.512 -1.232 10.441", "O -6.070 -3.035 12.441", "O -4.551 -4.463 10.524", "O -6.070 -5.638 12.351", "O -1.512 -1.383 14.358", "O -6.070 -2.885 8.588", "Ga -3.031 -4.334 15.493", "Ga -1.512 -1.515 16.293", "O -6.070 -2.723 16.366", "O -6.070 -0.115 16.470", "O -4.551 -4.374 14.460", "Ga -4.551 -2.887 19.275", "Ga -6.070 -5.708 18.473", "O -7.589 -4.498 18.401", "O -4.551 -1.300 18.295", "O -3.032 -2.847 20.308", "Ga -4.551 -5.799 21.443", "Ga -3.032 -2.970 22.239", "O -7.589 -4.187 22.322", "O -1.512 -1.582 22.418", "O -3.032 -0.032 20.407", "Ga -1.512 -2.887 19.275", "Ga -3.032 -5.708 18.473", "O -4.551 -4.498 18.401", "O -1.512 -1.300 18.296", "O -6.070 -2.847 20.308", "Ga -7.589 -5.799 21.443", "Ga -6.070 -2.970 22.239", "O -4.551 -4.187 22.322", "O -4.551 -1.582 22.418", "O -6.070 -0.032 20.407", "Ga -3.031 -4.364 25.184", "Ga -1.512 -1.374 24.440", "O -3.032 -0.173 24.335", "O -3.032 -2.760 24.247", "O -7.589 -4.332 26.208", "Ga -6.070 -1.461 27.446", "Ga -7.590 -4.358 28.115", "O -6.070 -5.621 28.319", "O -6.070 -3.098 28.342", "O -1.513 -1.475 26.392", "Au -7.518 -4.353 33.089", "Au -9.039 -5.806 35.085", "Au -1.443 -1.451 37.083", "Au -4.479 -1.449 33.080", "Au -6.000 -2.901 35.086", "Au -7.520 -4.355 37.087", "Au -9.034 -5.802 31.125", "Au -5.995 -2.901 31.126", "Ga -6.070 -4.364 25.184", "Ga -4.551 -1.374 24.440", "O -6.070 -0.173 24.335", "O -6.070 -2.760 24.247", "O -4.551 -4.332 26.208", "Ga -3.032 -1.461 27.446", "Ga -4.551 -4.358 28.115", "O -3.032 -5.621 28.319", "O -3.032 -3.098 28.342", "O -4.551 -1.475 26.392", "Au -4.480 -4.353 33.089", "Au -6.000 -5.806 35.085", "Au -4.481 -1.451 37.083", "Au -1.441 -1.449 33.080", "Au -2.962 -2.901 35.086", "Au -4.481 -4.355 37.087", "Au -5.995 -5.802 31.125", "Au -2.957 -2.901 31.126", "Au -2.962 -0.001 39.084", "Au -4.481 -1.453 41.087", "Au -6.002 -2.907 43.080", "Au -7.528 -4.367 45.077", "Au -6.000 -0.001 39.084", "Au -1.443 -1.453 41.087", "Au -2.963 -2.907 43.080", "Au -4.490 -4.367 45.077", "Au -6.000 -2.902 39.085", "Au -7.520 -4.357 41.084", "Au -6.002 -0.003 43.080", "Au -1.451 -1.464 45.077", "Au -2.962 -2.902 39.085", "Au -4.481 -4.357 41.084", "Au -2.963 -0.003 43.080", "Au -4.490 -1.464 45.077"], "doped": ["Ga -4.551 -5.758 7.425", "Ga -3.031 -2.862 6.816", "O -4.551 -1.605 6.567", "O -4.551 -4.112 6.547", "O -3.031 -5.745 8.488", "Ga -1.512 -2.852 9.728", "Ga -6.068 -1.423 13.445", "Ga -6.069 -0.033 10.441", "Ga -7.588 -4.256 12.654", "O -4.550 -1.232 10.563", "O -3.030 -3.034 12.565", "O -7.588 -4.463 10.647", "O -3.030 -5.637 12.474", "O -4.549 -1.383 14.482", "O -3.031 -2.885 8.709", "Ga -6.068 -4.333 15.617", "Ga -4.548 -1.513 16.418", "O -3.029 -2.722 16.491", "O -3.029 -0.114 16.596", "O -7.587 -4.373 14.584", "Ga -7.589 -5.758 7.425", "Ga -6.070 -2.861 6.816", "O -1.512 -1.605 6.567", "O -7.589 -4.112 6.547", "O -6.070 -5.745 8.487", "Ga -4.550 -2.852 9.727", "Ga -3.029 -1.423 13.445", "Ga -3.031 -0.033 10.441", "Ga -4.549 -4.256 12.654", "O -1.512 -1.232 10.563", "O -6.068 -3.034 12.565", "O -4.550 -4.463 10.646", "O -6.069 -5.637 12.474", "O -1.510 -1.383 14.482", "O -6.070 -2.885 8.709", "Ga -3.029 -4.333 15.617", "Ga -1.510 -1.513 16.417", "O -6.068 -2.722 16.491", "O -6.067 -0.114 16.596", "O -4.549 -4.373 14.584", "Ga -4.547 -2.886 19.402", "Ga -6.066 -5.706 18.599", "O -7.586 -4.497 18.526", "O -4.547 -1.298 18.421", "O -3.027 -2.846 20.435", "Ga -4.547 -5.797 21.569", "Ga -3.027 -2.968 22.366", "O -7.585 -4.186 22.449", "O -1.507 -1.581 22.545", "O -3.027 -0.030 20.534", "Ga -1.508 -2.886 19.401", "Ga -3.028 -5.706 18.599", "O -4.547 -4.497 18.526", "O -1.509 -1.298 18.421", "O -6.066 -2.846 20.435", "Ga -7.585 -5.797 21.569", "Ga -6.065 -2.968 22.366", "O -4.546 -4.186 22.448", "O -4.546 -1.581 22.545", "O -6.066 -0.030 20.534", "Ga -3.018 -4.362 25.312", "Ga -1.507 -1.372 24.567", "O -3.026 -0.170 24.462", "O -3.026 -2.757 24.374", "O -7.583 -4.333 26.349", "Ga -6.064 -1.460 27.573", "Fe -7.583 -4.358 28.304", "O -6.011 -5.646 28.479", "O -6.012 -3.071 28.500", "O -1.506 -1.491 26.516", "Au -7.530 -4.353 33.084", "Au -9.049 -5.806 35.081", "Au -1.450 -1.451 37.080", "Au -4.492 -1.458 33.076", "Au -6.010 -2.902 35.081", "Au -7.527 -4.355 37.081", "Au -9.034 -5.807 31.118", "Au -6.022 -2.896 31.118", "Ga -6.071 -4.362 25.312", "Ga -4.545 -1.371 24.567", "O -6.065 -0.170 24.462", "O -6.065 -2.757 24.374", "O -4.545 -4.330 26.327", "Ga -3.025 -1.460 27.574", "Ga -4.544 -4.357 28.226", "O -3.076 -5.646 28.478", "O -3.077 -3.070 28.500", "O -4.545 -1.458 26.518", "Au -4.492 -4.353 33.071", "Au -6.010 -5.806 35.080", "Au -4.488 -1.452 37.080", "Au -1.453 -1.442 33.076", "Au -2.971 -2.903 35.081", "Au -4.488 -4.355 37.083", "Au -6.022 -5.808 31.119", "Au -2.957 -2.898 31.118", "Au -2.967 0.000 39.082", "Au -4.483 -1.453 41.085", "Au -6.002 -2.907 43.080", "Au -7.528 -4.367 45.077", "Au -6.005 -0.001 39.082", "Au -1.445 -1.453 41.084", "Au -2.963 -2.907 43.080", "Au -4.490 -4.367 45.077", "Au -6.005 -2.903 39.082", "Au -7.522 -4.357 41.084", "Au -6.002 -0.003 43.080", "Au -1.451 -1.464 45.077", "Au -2.966 -2.904 39.082", "Au -4.484 -4.357 41.083", "Au -2.963 -0.003 43.080", "Au -4.490 -1.464 45.077"]}, "run_times": ["r²SCAN relaxation in our DFT code, 17 runs (112 atoms): 188 to 2,537 s each on 16 vCPUs (AMD EPYC).", "search of the dopant's sites with the learned potential PET-MAD (112 atoms): 203 s on 16 vCPUs (AMD EPYC).", "r²SCAN single point in our DFT code, 5 runs (112 to 336 atoms): 210 to 798 s each on 32 vCPUs (AMD EPYC).", "r²SCAN single point in our DFT code, 10 runs (112 atoms): 92 to 562 s each on 16 vCPUs (AMD EPYC).", "HSE06 single point in our DFT code, 5 runs (112 atoms): 162 to 408 s each on 32 vCPUs (AMD EPYC).", "run in our DFT code that needed a larger machine, 2 runs (112 atoms): 776 to 1,064 s each on 60 vCPUs (Intel Xeon).", "HSE06 single point in our DFT code, 3 runs (112 atoms): 633 to 686 s each on 60 vCPUs (Intel Xeon).", "r²SCAN relaxation in our DFT code, 2 runs (336 atoms): 497 to 1,597 s each on 32 vCPUs (AMD EPYC).", "run in our DFT code that needed a larger machine (336 atoms): 1,511 s on 32 vCPUs (AMD EPYC).", "r²SCAN relaxation in our DFT code (336 atoms): 1,333 s on 60 vCPUs (Intel Xeon).", "r²SCAN single point in our DFT code, 2 runs (336 atoms): 1,115 to 1,815 s each on 60 vCPUs (Intel Xeon).", "r²SCAN band edges of a bulk crystal in our DFT code, 2 runs (10 atoms): 10 to 37 s each on 16 vCPUs (AMD EPYC).", "HSE06 band edges of a bulk crystal in our DFT code (10 atoms): 34 s on 16 vCPUs (AMD EPYC)."]}